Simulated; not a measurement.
{"formula": "SrLaMnN4", "space_group": "P2_1/m", "property": "dielectric response", "method": {"name": "r²SCAN perturbation theory, at 0 K", "program": "dft", "known_error": "In our tests against measurements, in r²SCAN, electronic permittivities over 5, in transition metals' compounds, were typically 16% too high (12 crystals), and static ones under 20 in those compounds were 13% off (10, mostly measured at room temperature)."}, "notes": ["In our tests on crystals that have gaps under 1.5 eV and no Pb or Bi, the electronic permittivity was up to 40% off.", "The indices and the reflectance, at normal incidence, hold well below the gap and above the vibrations, and the polarisability is by Clausius and Mossotti's relation. A single permittivity is a mean over directions, and the single index and the reflectance follow from the mean electronic permittivity. The principal indices are listed lowest first, and the birefringence is their spread.", "Tensors have x along a and y in the plane of a and b, and a Born tensor is that of the atom at its site's listed position, with a row for each direction of the field. An element's sites are numbered in the structure's order.", "The listed frequencies are harmonic, at Γ and transverse, with each degenerate set given once. Stability away from Γ wasn't calculated.", "The remaining notes are on the crystal's structure and ground state.", "The gap in r²SCAN is typically 20 to 30% too narrow, by our tests."], "caution": "Some of these results are doubtful; see the notes after them.", "values": {"static_permittivity": 18.3, "electronic_permittivity": 5.93, "ionic_permittivity": 12.3, "refractive_index": 2.43, "principal_refractive_indices": [2.268, 2.494, 2.533], "birefringence": 0.265, "reflectance_below_the_gap": 0.174, "electronic_polarisability_Å3_per_formula_unit": 16.3, "static_permittivity_tensor": [[14.0, 0, 0.8], [0, 27.2, 0], [0.8, 0, 13.7]], "electronic_permittivity_tensor": [[6.21, 0, -0.08], [0, 6.42, 0], [-0.08, 0, 5.15]], "born_charges_e": [{"site": "Sr", "mean": 2.66, "tensor": [[2.15, 0, 0.24], [0, 2.41, 0], [-0.22, 0, 3.42]]}, {"site": "La", "mean": 3.69, "tensor": [[4.65, 0, -0.47], [0, 4.06, 0], [0.27, 0, 2.36]]}, {"site": "Mn", "mean": 2.28, "tensor": [[2.73, 0, -0.01], [0, 2.48, 0], [-0.06, 0, 1.64]]}, {"site": "N1", "mean": -2.02, "tensor": [[-1.99, 0, -0.39], [0, -1.72, 0], [-0.73, 0, -2.34]]}, {"site": "N2", "mean": -2.12, "tensor": [[-3.33, 0, 0.76], [0, -0.96, 0], [1.09, 0, -2.07]]}, {"site": "N3", "mean": -2.25, "tensor": [[-2.11, 0.72, -0.07], [0.7, -3.14, 0.02], [-0.17, 0.18, -1.51]]}], "infrared_active_frequencies_cm-1": [62, 93, 133, 172, 203, 210, 230, 232, 289, 401, 440, 468, 487, 529, 798, 828, 829, 908], "permittivity_that_each_adds": [3.04, 0.89, 2.77, 1.12, 1.21, 0.37, 0.4, 1.55, 0.01, 0.01, 0.04, 0.05, 0.09, 0.04, 0.19, 0.29, 0.26, 0.02], "other_optical_frequencies_cm-1": [88, 100, 105, 114, 122, 168, 183, 221, 229, 232, 264, 284, 413, 454, 472, 501, 522, 809, 825, 833, 910], "highest_polar_longitudinal_frequency_cm-1": 918}, "structure": {"cell": {"a": 5.777, "b": 5.438, "c": 7.274, "beta": 106.37}, "sites": [["Sr", "2e", 0.2195, 0.25, 0.4404], ["La", "2e", 0.2683, 0.25, 0.9588], ["Mn", "2e", 0.7169, 0.25, 0.7927], ["N", "2e", 0.8702, 0.25, 0.0278], ["N", "2e", 0.9188, 0.25, 0.6643], ["N", "4f", 0.4627, 0.5048, 0.2504]], "relaxed_in": "r²SCAN", "starting_structure": "a calculated one from the Alexandria database"}, "ground_state": {"method": "r²SCAN", "program": "dft", "energy_above_hull_meV_per_atom": 71, "magnetic_order": "none"}, "notes_on_the_results": {"notes": ["The k-mesh may be coarse for the vibrations. It wasn't refined further, since a small error in their forces would change the static permittivity by under 4%.", "The least direct gap is only 1.44 eV in r²SCAN, whose gaps are usually too narrow, so the electronic permittivity and the figures that grow with it may be too large. In our tests r²SCAN's ε∞ was 7% above measurement in GaAs, but 29% in Cu₂O, whose band edge has d states.", "Of the 12.3 that the ions add to the mean permittivity, 3.04 comes from the vibration at 62 cm⁻¹ (kinetic energy 48% La, 34% Sr and 16% N), 2.77 from that at 133 cm⁻¹ (47% N, 34% Sr and 17% Mn) and 1.55 from that at 232 cm⁻¹ (33% N, 32% La and 27% Mn). The polar vibrations' mean frequency, weighted by what each adds and taken over inverse squares, is 103 cm⁻¹.", "The lowest optical vibration's kinetic energy is 48% La, 34% Sr and 16% N, and the highest one's 97% N.", "The structure's symmetry forbids piezoelectricity."]}, "run_times": {"this_property": ["r²SCAN DFPT Γ-point phonons, permittivity and Born charges with their ground state (14 atoms, 96 k-points, further k-points of its own for the field's response): 2.0 min on 16 vCPUs (Intel Xeon)."]}}